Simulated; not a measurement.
{"formula": "PaUTi2O8", "space_group": "P1", "property": "relaxed structure and formation energy", "method": {"name": "r²SCAN+U (U = 1 eV on uranium and 1.4 eV on Ti)", "program": "dft", "known_error": "On oxides and halides of Ce and uranium in our tests, it missed measured formation enthalpies by 0.04 eV per atom on average."}, "notes": ["A learned potential took the relaxation's first steps, and DFT finished it. No distortion of lower symmetry was looked for, except any that an order of spins or orbitals brings, so the crystal may be unstable against one.", "The values with spin–orbit coupling rest on a further run, with no atom moved and the spins started along c. All the others leave it out.", "The hull is built from a list of measured and predicted phases of these elements, in the same method. Most of those were relaxed by a learned potential and then loosely by DFT, which in a few left the potential's cell as it was.", "The energies of the metals with a U, and of O₂, F₂ and Cl₂, each have a shift that is fitted to measured formation enthalpies.", "A label such as Ti1 counts that element's sites, in the structure's order.", "Our list of phases has no other structure of this formula, so none was compared.", "Few compounds of Pa have been made, so a missing competing phase is likelier than usual.", "The moments on uranium are the spins alone, without the orbital moment, which opposes the spin and is usually as large or larger. The real moments on uranium, and their order, may be quite different, or they may vanish.", "Protactinium and uranium have no stable isotopes, so this crystal is radioactive.", "Its gap is called direct or indirect in the zone of the magnetic cell, which is twice as large as the crystal's primitive cell and folds its bands.", "The formation energy isn't corrected for spin–orbit coupling.", "In our tests on oxides, the gap in r²SCAN with a U missed measured ones by 0.5 eV on average, and was about as often too wide as too narrow.", "r²SCAN+U can choose the wrong magnetic order, or give one to a crystal that really has none.", "With a U, an order of the d orbitals can distort a crystal far more than it really does."], "caution": "Some of these results are doubtful; see the notes after them.", "values": {"formation_energy_eV_per_atom": -3.56, "energy_above_hull_meV_per_atom": 29, "band_gap_eV": 0.73, "gap_is_direct": false, "least_direct_gap_eV": 0.76, "density_g_per_cm3": 7.92, "volume_Å3_per_atom": 12.11, "magnetic_order": "antiferromagnetic", "kind_of_order_is_decided_in_this_method": true, "net_moment_μB_per_formula_unit": 0.0, "band_gap_with_spin_orbit_eV": 0.63, "dimensions_of_bonding": 3, "is_polar": true, "nearest_neighbours_Å": {"Ti–O": 1.88, "Pa–O": 2.23, "U–O": 2.23}, "neighbours": {"Pa": "8 O at 2.23 to 2.43 Å", "U": "8 O at 2.23 to 2.51 Å", "Ti1": "6 O at 1.97 to 2.23 Å", "Ti2": "6 O at 1.88 to 2.15 Å", "O1, O2, O5 and O6": "1 Ti at 1.88 to 1.99 Å, 1 Pa at 2.23 to 2.26 Å and 1 U at 2.23 to 2.40 Å", "O3 and O7": "2 Ti (1 at 1.95 and 1 at 2.23 Å), 1 Pa at 2.31 to 2.32 Å and 1 U at 2.49 to 2.51 Å", "O4 and O8": "2 Ti at 2.01 to 2.15 Å, 1 U at 2.34 to 2.38 Å and 1 Pa at 2.40 to 2.43 Å"}, "shortest_distances_of_other_pairs_Å": {"Ti–Ti": 3.19, "U–Ti": 3.42, "Pa–Ti": 3.42, "Pa–U": 3.66}, "lowest_mixture_of_other_formulas": [{"formula": "PaTiO4", "space_group": "P2/c", "share_of_atoms": 0.5, "formation_energy_eV_per_atom": -3.673, "structure_is_by_analogy": true}, {"formula": "UTi2O6", "space_group": "C2/m", "share_of_atoms": 0.375, "formation_energy_eV_per_atom": -3.441, "structure_is_from": "the Materials Project"}, {"formula": "UO2", "space_group": "Cmce", "share_of_atoms": 0.125, "formation_energy_eV_per_atom": -3.696, "structure_is_from": "our own calculations"}], "energy_above_that_mixture_meV_per_atom": 29}, "structure": {"cell": {"a": 5.061, "b": 5.312, "c": 6.433, "alpha": 111.45, "beta": 109.24, "gamma": 97.85}, "sites": [["Pa", "1a", 0, 0, 0], ["U", "1a", 0.7623, 0.2653, 0.5382], ["Ti", "1a", 0.222, 0.7263, 0.4511], ["Ti", "1a", 0.5412, 0.5421, 0.0902], ["O", "1a", 0.0772, 0.6984, 0.6942], ["O", "1a", 0.1848, 0.2696, 0.8531], ["O", "1a", 0.364, 0.8419, 0.1969], ["O", "1a", 0.3898, 0.4134, 0.3165], ["O", "1a", 0.6176, 0.987, 0.6927], ["O", "1a", 0.6713, 0.5768, 0.853], ["O", "1a", 0.8273, 0.3539, 0.1985], ["O", "1a", 0.9203, 0.9058, 0.3197]], "relaxed_in": "r²SCAN+U (U = 1 eV on uranium and 1.4 eV on Ti)", "before_relaxation": {"source": "a calculated one from the Alexandria database", "space_group": "I-4", "cell": {"a": 5.207, "c": 11.092}, "sites": [["Pa", "2a", 0, 0, 0], ["U", "2c", 0, 0.5, 0.25], ["Ti", "2b", 0, 0, 0.5], ["Ti", "2d", 0, 0.5, 0.75], ["O", "8g", 0.1728, 0.2413, 0.8362], ["O", "8g", 0.1768, 0.7411, 0.416]]}}, "notes_on_the_results": {"notes": ["The crystal's structure is within 0.1 Å of space group C2.", "The crystal's relaxation began in space group I-4 with 12 atoms in the primitive cell, and didn't keep that symmetry.", "Through its 8 O, Pa shares edges with 4 U and 4 Ti, and corners with 4 Ti. Through its 8 O, U shares edges with 4 Pa and 4 Ti, and corners with 4 Ti. Through its 6 O, each Ti shares edges with 2 Pa, 2 U and 2 Ti, and corners with 2 Pa and 2 U.", "The formation energy is relative to tetragonal Pa, uranium's fitted energy, Ti's fitted energy and O₂'s fitted energy.", "Occupations of the f and d shells' natural orbitals, out of 1 for each spin, with U = 1.4 eV on Ti and 1 eV on uranium: U, majority 0.98, 0.97, 0.12, 0.10, 0.07, 0.06, 0.05 and minority 0.10, 0.07, 0.06, 0.05 × 2, 0.03 × 2; Ti2, 0.29, 0.28, 0.18, 0.16 × 2 in both spins; Ti1, majority 0.90, 0.22 × 2, 0.13, 0.12 and minority 0.20 × 2, 0.12, 0.11, 0.07. These 5f orbitals are found without spin–orbit coupling, which would mix them, so the real states are combinations of them.", "The electrons with a U may settle in several states, and this is the lowest that a search found in this cell. The orbitals with a U have less symmetry than the starting structure, and the atoms were free to follow.", "Spin–orbit coupling changes the gap by at most a third, and on average narrows the direct gaps by under a third of the least one, so the bands are taken not to be inverted by it."]}, "run_times": {"relaxation_and_ground_state": ["The learned potential PET-OMat, first guess at the structure, which DFT may not use (12 atoms): 9 s on 4 vCPUs (Intel Xeon).", "r²SCAN+U single point, 10 runs (12 atoms): from 99 s (75 k-points, spin-polarised) to 12 min (80 k-points, spin-polarised) on 4 vCPUs (Intel Xeon), summing to 47 min.", "r²SCAN+U single point, 31 runs (spin-polarised): from 31 s (24 atoms, 24 k-points, light settings) to 13 min (48 atoms, 45 k-points, light settings) on 16 vCPUs (Intel Xeon), summing to 2.7 h.", "r²SCAN+U search for the lowest filling of the orbitals, 3 runs (spin-polarised, light settings): from 2.2 min (12 atoms, 3×3×3 k-mesh) to 6.7 min (12 atoms, 16 k-points) on 4 vCPUs (Intel Xeon), summing to 13 min.", "r²SCAN+U relaxation, 4 runs (12 atoms, spin-polarised): from 6.2 min (324 k-points, 2 steps) to 14 min (245 k-points, 10 steps) on 16 vCPUs (Intel Xeon), summing to 40 min.", "r²SCAN+U relaxation, with its SCF unconverged (12 atoms, 294 k-points, spin-polarised, 16 steps): 27 min on 16 vCPUs (Intel Xeon).", "r²SCAN+U relaxation, unconverged (12 atoms, 294 k-points, spin-polarised, 30 steps): 85 min on 32 vCPUs (Intel Xeon).", "r²SCAN+U single point with band energies, 3 runs (24 atoms, spin-polarised): from 1.8 min (40 k-points, bands at 14 k-points) to 15 min (162 k-points, bands at 271 k-points) on 16 vCPUs (Intel Xeon), summing to 22 min.", "r²SCAN+U+SOC single point with band energies (24 atoms, 40 k-points, bands at 14 k-points): 15 min on 16 vCPUs (Intel Xeon).", "r²SCAN+U+SOC single point with band energies (24 atoms, 40 k-points, with a search for the band edges over many further k-points): 66 min on 32 vCPUs (Intel Xeon).", "Together these used 155 vCPU-hours."]}}